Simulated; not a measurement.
{"material": "amorphous SiO₂/largely crystalline HfO₂ with an oxide layer of 75% P and 25% Ta", "family": "dipole layers between amorphous silica and largely crystalline hafnia", "design": {"dopant": "Ta", "codopant": "P", "share": 75}, "added_cations_1e14_per_cm2": {"P": 5.44, "Ta": 1.81}, "method": "Learned potentials made this structure. NEP89 quenched the two films, and PET-MAD relaxed them, and then, with every mass set to 25 u, melted the middle of the stack at 5000 K, held it at 3200 K for 4.5 ps, cooled it to 1400 K in 9 ps and then to 100 K, and relaxed it. r²SCAN at 500 eV (PAW, Γ point, dipole correction) then relaxed it for up to 12 steps, towards 0.12 eV/Å. Atoms tagged 0 stayed where the potentials put them, and those tagged 2 moved as one body. The undoped stacks' and crystalline oxides' values were calculated beforehand in the DFT code, with the same PAW files. A threshold shift is the vacuum step of a blank, which is the same stack with a layer of HfO₂, less this stack's. In trials with P alone, no chain of bonds joined the silica to the hafnia in 3 of 16 cells. The shift of such a cell is that of two separate faces with the oxide between them, and not of a bonded gate stack.", "check_against_measurements": "This method missed its check: for six elements, differences between mean shifts were 0.32 V off, where 0.25 was allowed and predicting no change gives 0.44. That supports a large change's direction, and not its size. The other quantities are unchecked.", "limits": "There is no silicon channel, gate metal or fixed charge, and the layer was put at the interface by hand. The potentials have no explicit long-range electrostatics. PET-MAD's energies favour large dipoles more than r²SCAN's do, so it probably exaggerates differences between layers. The slab's free faces can set its gap. The melt's height is fixed by an assumed volume for each oxide, which the added thickness mostly repeats.", "note": "This is one small glass. Its step scatters from glass to glass by 0.6 to 1.2 V, depending on the layer, so only the mean of many is a prediction. A state's shares are as the DFT code divides it among the atoms, and another division would give other shares.", "zero_of_the_shifts": "The blank only adds HfO₂ to HfO₂, which should shift nothing, yet its vacuum step lies 0.26 ± 0.05 V from that of the stack with no layer, for an unknown cause. So the zero of these shifts is unsure by about that much, and those from the blank were mostly more negative than the measured ones.", "r2SCAN": {"vacuum_step_hafnia_less_silica_eV": -2.702, "slab_gap_eV": 3.018, "highest_filled_state_shares": {"O": 0.93, "Si": 0.0, "Hf": 0.02, "P": 0.05, "Ta": 0.0}, "lowest_empty_state_shares": {"O": 0.42, "Si": 0.0, "Hf": 0.57, "P": 0.0, "Ta": 0.01}, "threshold_shift_V": 0.926, "largest_force_left_eV_per_angstrom": 0.1, "dopants": {"P": {"effective_coordination_number": 3.87, "oxygen_bond_angstrom": 1.533, "share_of_its_oxygens_on_Si": 0.14, "share_of_its_oxygens_on_Hf": 0.43}, "Ta": {"effective_coordination_number": 4.55, "oxygen_bond_angstrom": 1.925, "share_of_its_oxygens_on_Si": 0.0, "share_of_its_oxygens_on_Hf": 0.6}}, "Si_O_Si_bridges": 46, "oxygens_on_one_Si": 4, "O_O_bonds": 0}, "structure_from_the_learned_potentials": {"cell_angstrom": [10.5, 10.5, 31.0], "elements": "O O Si O Si Si Si O O O O Si O O O O O O O Si O Si O Si O Si Si O O Si O Si O O O O O Si O O Si O Si Si O O Si O O O O Si Si O O O Si O Si O O O O O O O O Si O Si Si O O O O O Hf O O Hf Hf Hf O O Hf O O O O O Hf O O Hf Hf Hf Hf O O O O O Hf O Hf O O O Hf O O O O O O O Hf Hf Hf Hf Hf O Hf Hf O O O O O O Hf O O Hf O O O Hf O O Hf O O O O O O O P O O O O O O P O P P O O O O O Ta O O O O P Ta P", "tags": "1010111001001001011010101001001001000011101110100000010011100111011000101121211111112112222112121211112112212112222211111121211111112111122111111111111111111111111111111111", "positions_angstrom": [[3.671, 1.275, 10.166], [4.858, 1.587, 7.832], [4.927, 6.773, 9.717], [4.294, 5.002, 6.91], [0.348, 2.506, 11.807], [3.461, 1.844, 11.669], [5.221, 6.265, 14.117], [9.667, 4.363, 6.315], [8.791, 8.791, 8.458], [1.847, 1.887, 11.885], [9.619, 6.216, 7.978], [8.195, 3.984, 6.935], [4.191, 5.788, 10.752], [8.882, 0.385, 5.363], [7.023, 5.058, 6.579], [10.366, 3.226, 10.372], [2.601, 3.229, 6.099], [4.479, 0.959, 12.601], [7.865, 2.723, 10.815], [2.325, 1.642, 6.2], [1.276, 5.19, 14.546], [7.65, 1.052, 6.209], [10.458, 9.528, 14.548], [9.894, 7.629, 8.714], [5.917, 9.141, 12.772], [5.708, 5.776, 7.167], [1.197, 8.036, 6.439], [10.109, 6.241, 12.676], [0.794, 8.129, 8.036], [0.125, 5.529, 6.884], [5.758, 7.836, 10.587], [8.999, 10.402, 8.464], [2.305, 1.253, 7.803], [4.132, 5.283, 13.456], [0.942, 1.291, 5.457], [7.701, 0.554, 7.761], [5.988, 5.991, 8.755], [3.509, 1.893, 8.709], [7.166, 0.737, 12.207], [8.12, 7.768, 11.75], [3.578, 4.933, 11.972], [0.524, 9.231, 5.586], [6.531, 7.864, 12.007], [5.871, 0.226, 13.014], [0.191, 3.662, 12.914], [8.339, 3.732, 8.532], [0.748, 5.161, 13.012], [3.242, 3.494, 8.719], [4.696, 9.592, 7.275], [5.389, 7.23, 6.505], [7.774, 2.646, 6.156], [4.857, 0.524, 6.574], [4.173, 8.086, 7.183], [8.618, 5.276, 10.721], [3.883, 7.493, 8.677], [3.593, 0.827, 5.59], [8.829, 3.797, 10.082], [6.26, 6.577, 12.937], [9.229, 6.642, 11.384], [1.544, 5.079, 7.544], [6.196, 0.616, 5.676], [9.731, 1.4, 12.178], [3.944, 3.381, 11.754], [10.152, 7.341, 10.264], [0.556, 6.672, 5.818], [8.876, 0.377, 10.006], [1.998, 5.263, 11.997], [10.387, 0.167, 5.943], [2.803, 8.039, 6.322], [2.924, 4.26, 7.314], [8.386, 1.26, 11.293], [10.269, 0.291, 7.554], [2.904, 4.52, 21.08], [8.453, 1.066, 22.82], [6.069, 4.576, 23.813], [2.358, 1.169, 21.334], [1.794, 6.322, 24.79], [5.113, 6.282, 22.005], [1.634, 4.209, 16.766], [1.898, 6.402, 20.706], [5.366, 6.258, 19.739], [3.603, 0.468, 18.09], [2.16, 1.605, 17.193], [8.4, 8.163, 22.896], [9.48, 1.073, 24.568], [7.445, 1.287, 19.264], [0.566, 7.848, 21.387], [6.068, 1.075, 23.82], [8.266, 2.823, 24.914], [3.124, 8.074, 24.751], [6.957, 6.328, 23.195], [8.999, 5.534, 18.905], [4.627, 7.548, 14.809], [1.795, 9.819, 24.793], [4.051, 8.089, 22.884], [6.958, 2.824, 23.195], [1.483, 3.023, 21.08], [8.264, 6.318, 24.91], [5.007, 9.85, 22.357], [5.982, 4.365, 19.705], [0.346, 5.102, 21.125], [10.001, 2.795, 21.111], [9.481, 4.574, 24.555], [10.178, 1.228, 19.059], [5.813, 2.408, 19.969], [3.12, 1.071, 24.741], [0.043, 2.815, 23.851], [1.348, 3.269, 19.079], [6.958, 9.825, 23.198], [8.447, 4.572, 22.849], [3.111, 8.044, 21.041], [8.263, 9.819, 24.921], [0.042, 6.321, 23.854], [0.042, 9.819, 23.863], [6.067, 8.075, 23.822], [0.755, 4.568, 25.628], [3.98, 4.584, 22.881], [3.931, 1.024, 22.866], [6.741, 9.744, 19.036], [8.92, 4.65, 20.798], [3.094, 4.116, 18.255], [8.281, 3.764, 14.682], [9.48, 8.074, 24.563], [9.136, 8.309, 21.021], [3.122, 4.575, 24.74], [5.859, 8.116, 19.605], [4.027, 9.453, 16.975], [2.598, 9.75, 22.94], [7.585, 9.835, 21.071], [3.983, 2.564, 19.056], [3.04, 8.418, 15.609], [5.037, 2.659, 22.0], [0.754, 1.074, 25.637], [8.875, 1.17, 20.701], [0.82, 6.997, 18.959], [6.091, 6.162, 17.713], [10.178, 10.108, 21.023], [1.794, 2.82, 24.788], [0.753, 8.068, 25.635], [8.667, 8.311, 19.068], [1.701, 9.686, 20.965], [2.674, 6.291, 22.919], [7.513, 2.894, 21.202], [2.644, 2.926, 22.984], [9.429, 3.129, 16.892], [1.308, 9.038, 16.669], [10.444, 6.039, 16.452], [6.826, 10.073, 16.979], [1.316, 9.179, 13.6], [7.604, 1.716, 16.06], [2.454, 6.491, 16.368], [4.605, 4.307, 16.897], [0.985, 9.468, 12.211], [2.255, 10.022, 19.186], [6.071, 0.393, 14.659], [10.486, 9.512, 16.112], [6.091, 5.448, 15.273], [1.34, 5.534, 16.022], [5.932, 5.024, 16.733], [10.231, 0.489, 16.527], [2.465, 9.959, 14.334], [5.138, 0.36, 19.508], [7.838, 6.397, 21.231], [5.186, 1.468, 16.783], [9.769, 7.003, 18.035], [3.454, 5.929, 19.136], [7.113, 3.988, 16.977], [1.672, 7.748, 14.06], [9.424, 8.537, 16.646], [8.153, 3.201, 16.011], [0.396, 2.02, 17.615], [6.336, 0.755, 16.141]]}, "structure_after_r2SCAN": {"cell_angstrom": [10.5, 10.5, 31.0], "elements": "O O Si O Si Si Si O O O O Si O O O O O O O Si O Si O Si O Si Si O O Si O Si O O O O O Si O O Si O Si Si O O Si O O O O Si Si O O O Si O Si O O O O O O O O Si O Si Si O O O O O Hf O O Hf Hf Hf O O Hf O O O O O Hf O O Hf Hf Hf Hf O O O O O Hf O Hf O O O Hf O O O O O O O Hf Hf Hf Hf Hf O Hf Hf O O O O O O Hf O O Hf O O O Hf O O Hf O O O O O O O P O O O O O O P O P P O O O O O Ta O O O O P Ta P", "tags": "1010111001001001011010101001001001000011101110100000010011100111011000101121211111112112222112121211112112212112222211111121211111112111122111111111111111111111111111111111", "positions_angstrom": [[3.648, 1.295, 10.179], [4.858, 1.587, 7.832], [4.923, 6.78, 9.706], [4.294, 5.002, 6.91], [0.306, 2.525, 11.814], [3.421, 1.883, 11.665], [5.104, 6.364, 14.097], [9.667, 4.363, 6.315], [8.791, 8.791, 8.458], [1.81, 1.924, 11.893], [9.619, 6.216, 7.978], [8.195, 3.984, 6.935], [4.165, 5.826, 10.76], [8.882, 0.385, 5.363], [7.023, 5.058, 6.579], [10.33, 3.275, 10.402], [2.601, 3.229, 6.099], [4.431, 1.012, 12.624], [7.836, 2.744, 10.818], [2.325, 1.642, 6.2], [1.133, 5.304, 14.532], [7.65, 1.052, 6.209], [10.413, 9.733, 14.559], [9.894, 7.629, 8.714], [5.85, 9.194, 12.753], [5.708, 5.776, 7.167], [1.197, 8.036, 6.439], [10.033, 6.247, 12.655], [0.794, 8.129, 8.036], [0.125, 5.529, 6.884], [5.742, 7.874, 10.553], [8.999, 10.402, 8.464], [2.305, 1.253, 7.803], [4.047, 5.341, 13.457], [0.942, 1.291, 5.457], [7.701, 0.554, 7.761], [5.988, 5.991, 8.755], [3.509, 1.893, 8.709], [7.126, 0.758, 12.183], [8.07, 7.796, 11.762], [3.528, 4.97, 11.96], [0.524, 9.231, 5.586], [6.478, 7.925, 11.982], [5.828, 0.276, 12.991], [0.149, 3.66, 12.956], [8.339, 3.732, 8.532], [0.672, 5.173, 12.975], [3.242, 3.494, 8.719], [4.696, 9.592, 7.275], [5.389, 7.23, 6.505], [7.774, 2.646, 6.156], [4.857, 0.524, 6.574], [4.173, 8.086, 7.183], [8.546, 5.307, 10.7], [3.883, 7.493, 8.677], [3.593, 0.827, 5.59], [8.789, 3.823, 10.081], [6.146, 6.672, 12.93], [9.163, 6.667, 11.36], [1.544, 5.079, 7.544], [6.196, 0.616, 5.676], [9.695, 1.414, 12.176], [3.903, 3.42, 11.754], [10.124, 7.36, 10.274], [0.556, 6.672, 5.818], [8.862, 0.39, 10.006], [1.939, 5.28, 11.99], [10.387, 0.167, 5.943], [2.803, 8.039, 6.322], [2.924, 4.26, 7.314], [8.356, 1.276, 11.276], [10.269, 0.291, 7.554], [2.718, 4.821, 21.157], [8.298, 1.315, 22.827], [5.904, 4.849, 23.816], [2.213, 1.443, 21.33], [1.629, 6.596, 24.792], [4.95, 6.552, 22.014], [1.205, 4.295, 16.747], [1.714, 6.653, 20.671], [5.158, 6.439, 19.668], [3.434, 0.685, 18.062], [2.083, 1.955, 17.19], [8.243, 8.46, 22.906], [9.314, 1.347, 24.57], [7.224, 1.515, 19.29], [0.398, 8.114, 21.365], [5.902, 1.349, 23.823], [8.1, 3.097, 24.917], [2.959, 8.347, 24.754], [6.792, 6.602, 23.197], [8.844, 5.802, 18.881], [4.45, 7.59, 14.856], [1.629, 10.093, 24.796], [3.876, 8.355, 22.871], [6.792, 3.098, 23.198], [1.32, 3.311, 21.085], [8.098, 6.591, 24.913], [4.839, 10.121, 22.361], [5.978, 4.651, 19.817], [0.159, 5.364, 21.09], [9.844, 3.053, 21.124], [9.316, 4.847, 24.558], [9.913, 1.624, 18.982], [5.642, 2.683, 19.98], [2.955, 1.345, 24.744], [-0.122, 3.089, 23.854], [1.237, 3.5, 19.098], [6.792, 10.099, 23.201], [8.278, 4.822, 22.849], [2.938, 8.298, 21.005], [8.098, 10.093, 24.923], [-0.123, 6.595, 23.857], [-0.124, 10.093, 23.866], [5.902, 8.349, 23.824], [0.589, 4.842, 25.63], [3.809, 4.868, 22.894], [3.749, 1.295, 22.864], [6.509, 9.967, 19.087], [8.728, 4.904, 20.785], [2.873, 4.29, 18.043], [7.887, 3.676, 14.571], [9.314, 8.347, 24.566], [8.971, 8.571, 21.02], [2.957, 4.849, 24.742], [5.728, 8.281, 19.624], [3.808, 9.541, 17.116], [2.424, 10.018, 22.936], [7.408, 10.082, 21.075], [3.909, 2.894, 18.974], [2.904, 8.445, 15.742], [4.87, 2.931, 21.995], [0.589, 1.347, 25.639], [8.714, 1.442, 20.679], [0.656, 7.208, 18.924], [5.883, 6.267, 17.68], [10.019, 10.393, 20.981], [1.628, 3.094, 24.79], [0.588, 8.342, 25.638], [8.539, 8.556, 19.066], [1.525, 9.963, 20.947], [2.507, 6.587, 22.945], [7.361, 3.106, 21.229], [2.486, 3.184, 23.005], [9.248, 3.303, 16.724], [1.103, 9.077, 16.733], [10.21, 6.284, 16.359], [6.586, 10.15, 17.021], [1.286, 9.282, 13.692], [7.437, 1.766, 16.209], [2.256, 6.455, 16.467], [4.435, 4.455, 16.742], [1.067, 9.561, 12.284], [1.999, 10.361, 19.158], [6.061, 0.438, 14.639], [10.361, 9.694, 16.12], [6.048, 5.611, 15.241], [1.055, 5.652, 15.995], [5.782, 5.146, 16.666], [10.228, 0.689, 16.53], [2.44, 10.009, 14.476], [4.913, 0.59, 19.519], [7.754, 6.68, 21.276], [4.96, 1.531, 16.645], [9.602, 7.27, 17.999], [3.271, 6.019, 19.08], [6.93, 4.088, 16.953], [1.52, 7.845, 14.197], [9.196, 8.82, 16.605], [7.915, 3.251, 15.954], [0.255, 2.306, 17.539], [6.168, 0.814, 16.125]]}, "run_times": ["melt and quench of 2 cells with the learned potential PET-MAD, 64 runs (172 atoms): 2,113 to 5,304 s each on 4 vCPUs (AMD EPYC, Intel Xeon).", "r²SCAN relaxation, 128 runs (172 atoms): 117 to 1,075 s each on 16 vCPUs (AMD EPYC, Intel Xeon).", "HSE06 single point, 4 runs (172 atoms): 440 to 732 s each on 16 vCPUs (AMD EPYC, Intel Xeon)."]}